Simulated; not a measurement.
{"formula": "YIr4Ga6", "space_group": "P-6m2", "property": "optical response and colour of a metal", "method": {"name": "r²SCAN", "program": "dft", "known_error": "In our tests on 21 metals, its reflectance near 633 nm missed the measured one by 4 percentage points in the median, but by 19 to 28 in copper, TiN and AuAl₂, and in an earlier test by 38 in VN."}, "notes": ["The spectrum is that of independent particles, without local fields or spin–orbit coupling. The free electrons' damping isn't calculated, but taken as 0.1 eV. The transitions between bands are smeared by 0.1 eV, and their lifetimes, which would smooth peaks and dips, are left out.", "A reflectance is a flat surface's at normal incidence, and the colour is that of its mirror reflection in daylight. They and ε are means over polarisations. The film is free-standing and has that mean ε, and the sunlight is AM1.5G. The sphere is far smaller than the wavelength, and a value for a range is a mean over photon energy.", "The lowest plasmon is taken as the first energy at which ε₁ rises through zero with an ε₂ under 2, or under 5 if that zero is sharp. The strongest peak of energy loss can lie far higher. Over 8 eV ε₁ often grazes zero, so the plasmon can be many eV wide, and another zero could have counted. Its energy hasn't been tested against measurement."], "structure": {"cell": {"a": 7.353, "c": 3.843}, "sites": [["Y", "1a", 0, 0, 0], ["Ir", "1c", "1/3", "2/3", 0], ["Ir", "3k", 0.7977, 0.2023, 0.5], ["Ga", "3j", 0.5323, 0.4677, 0], ["Ga", "3k", 0.1926, 0.8074, 0.5]], "relaxed_in": "r²SCAN", "starting_structure": "a guess, made by putting other elements into a known structure and scaling its cell"}, "values": {"unscreened_plasma_energy_of_free_electrons_eV": 4.35, "least_unscreened_plasma_energy_over_polarisations_eV": 3.21, "polarisation_of_plasmon_and_onset": "along c", "lowest_plasmon_eV": 17.77, "interband_onset_eV": null, "reflectance_percent": {"450 nm": 54, "550 nm": 55, "633 nm": 56, "650 nm": 55}, "permittivity_at_633_nm": {"ε1": -1.8, "ε2": 21}, "interband_ε2": {"0.5 eV": 69, "0.75 eV": 68, "1 eV": 40, "1.25 eV": 30, "1.5 eV": 23, "2 eV": 20, "3 eV": 12, "5 eV": 8.9}, "plasmonic_quality_−ε1/ε2_at_633_nm": 0.09, "colour_CIELAB": {"L*": 79, "a*": 1, "b*": 2, "C*": 2}, "sunlight_absorbed_by_an_opaque_piece_percent": 38, "daylight_through_a_10_nm_film_percent": 24, "width_of_hyperbolic_range_eV": 0.0, "absorption_of_a_small_sphere_in_water_um2_per_um3": {"400 to 700 nm": 16, "700 to 1350 nm": 5.0}, "mean_interband_ε2_from_800_to_2500_nm": 46}, "ground_state": {"method": "r²SCAN", "program": "dft", "energy_above_hull_meV_per_atom": 43, "magnetic_order": "none"}, "notes_on_the_results": {"notes": ["The free electrons' plasma energy is 4.35 eV (3.2 across c and 6.0 along c). The plasmon is given for light polarised along c, where the crystal conducts best. That polarisation's ε₁ first rises through zero at 3.52 eV, but with an ε₂ of 8.2 that is too damped to count as a plasmon. The lowest zero that is sharp, or has little loss, is the plasmon at 17.77 eV.", "For light polarised along c, the ε₂ of the transitions between bands is already over 1 at 0.3 eV, the lowest energy that is looked at, so no onset is given. A clear window, in which it stays under 1 just above the plasmon, is looked for only where the plasmon lies under 5 eV.", "At 633 nm, by axis, ε is 0.16 + 20i across c and −5.7 + 21i along c. Depending on the polarisation, it reflects 54% across c and 60% along c, a contrast of 6 points.", "The absorption of a small sphere of it in water has no strong, clear peak between 0.5 and 5 eV, but rises to 48 μm² per μm³ by 5 eV. The sphere's plasmon needs ε₁ near −3.5 and a small ε₂.", "From 4.12 eV to 5.31 eV, ε₁ is negative for one polarisation and positive for another, and that is the widest of several such stretches. But to count as hyperbolic it has to be larger in size than ε₂ in both, and no such range is 0.05 eV wide. Within that stretch it comes nearest at 5.16 eV, where ε is 1.9 + 10i across c and −1.2 + 7.6i along c."]}, "run_times": {"this_property": ["r²SCAN single point with independent-particle optics (11 atoms, 396 k-points, 162 bands, k·p interpolation between the k-points): 99 s on 4 vCPUs (AMD EPYC)."]}}